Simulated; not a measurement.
{"formula": "MgCuP", "space_group": "Pnma", "property": "Seebeck coefficient against doping and temperature", "of": {"carriers": "electrons"}, "method": {"name": "Boltzmann equation at a constant relaxation time, on HSE06's bands with spin–orbit coupling, as our own script fitted them to its levels and r²SCAN's", "program": "The DFT code and BoltzTraP2 26.3.1", "known_error": "In our tests on 16 doped crystals with gaps under 1 eV in r²SCAN, it missed 66 measured coefficients by 20 μV/K in the median, and nine in ten by under 70."}, "notes": ["BoltzTraP2 interpolated the bands from 405 k-points that symmetry leaves distinct, and misses further points near the edges by about 1 meV.", "The undoped values hang on the gap, and the coefficient above all on the assumption that electrons and holes have the same relaxation time. At 300 K they hold only for a perfect crystal, since a real one's defects can outnumber so few carriers.", "Each mass is that of one parabolic band with as many electrons and the same conductivity or Seebeck coefficient. Those are of the electrons alone, and count the undoped crystal's own among them.", "The values without an axis are for grains of all orientations side by side.", "While one sign of carrier conducts, the coefficient depends on how the relaxation time changes with energy, and not on its length. The second set of values has scattering in proportion to the density of states, which in doped crystals missed measurements by more, nearly always falling short, and sometimes had the wrong sign.", "Doping only moves the Fermi level in the static crystal's bands, which is crude at 10²¹ per cm³. Phonon drag and polarons are left out, and whether the crystal can be so doped or so heated isn't calculated."], "caution": "Some of these results are doubtful; see the notes after them.", "values": {"net_doping_per_cm3": [1e+18, 1e+19, 1e+20, 1e+21], "seebeck_coefficient_microvolt_per_K": {"300 K": [-403, -212, -67, null], "600 K": [-392, -296, -123, null], "900 K": [-89, -286, -165, null]}, "seebeck_coefficient_with_scattering_by_density_of_states_microvolt_per_K": {"300 K": [-355, -171, -43, null], "600 K": [-402, -251, -88, null], "900 K": [-232, -273, -122, null]}, "seebeck_coefficient_by_axis_microvolt_per_K": {"a": {"300 K": [-402, -211, -66, null], "600 K": [-464, -295, -122, null], "900 K": [-306, -325, -164, null]}, "b": {"300 K": [-404, -213, -68, null], "600 K": [-257, -296, -125, null], "900 K": [131, -212, -168, null]}, "c": {"300 K": [-402, -212, -67, null], "600 K": [-453, -296, -122, null], "900 K": [-254, -318, -165, null]}}, "conductivity_over_relaxation_time_1e18_per_ohm_m_s": {"300 K": [0.091, 0.91, 8.8, null], "600 K": [0.11, 0.89, 8.7, null], "900 K": [0.5, 1.0, 8.6, null]}, "conductivity_over_relaxation_time_by_axis_1e18_per_ohm_m_s": {"a": {"300 K": [0.11, 1.1, 11, null], "600 K": [0.13, 1.1, 11, null], "900 K": [0.46, 1.2, 11, null]}, "b": {"300 K": [0.079, 0.79, 7.8, null], "600 K": [0.11, 0.79, 7.8, null], "900 K": [0.71, 0.98, 7.7, null]}, "c": {"300 K": [0.08, 0.79, 7.7, null], "600 K": [0.089, 0.78, 7.6, null], "900 K": [0.34, 0.85, 7.5, null]}}, "undoped_seebeck_coefficient_microvolt_per_K": {"300 K": -32, "600 K": -33, "900 K": -30}, "undoped_seebeck_coefficient_with_scattering_by_density_of_states_microvolt_per_K": {"300 K": -462, "600 K": -264, "900 K": -202}, "undoped_seebeck_coefficient_by_axis_microvolt_per_K": {"a": {"300 K": -806, "600 K": -420, "900 K": -280}, "b": {"300 K": 505, "600 K": 270, "900 K": 187}, "c": {"300 K": -678, "600 K": -336, "900 K": -217}}, "undoped_conductivity_over_relaxation_time_1e18_per_ohm_m_s": {"300 K": 0.00018, "600 K": 0.057, "900 K": 0.49}, "undoped_conductivity_over_relaxation_time_by_axis_1e18_per_ohm_m_s": {"a": {"300 K": 0.00013, "600 K": 0.045, "900 K": 0.41}, "b": {"300 K": 0.00032, "600 K": 0.091, "900 K": 0.74}, "c": {"300 K": 0.0001, "600 K": 0.034, "900 K": 0.31}}, "undoped_carriers_of_each_sign_per_cm3": {"300 K": 1100000000000000.0, "600 K": 3.5e+17, "900 K": 3.2e+18}, "fermi_level_above_the_conduction_band_bottom_eV": {"300 K": [-0.06, 0.01, 0.15, null], "600 K": [-0.16, -0.04, 0.14, null], "900 K": [-0.2, -0.11, 0.11, null]}, "conductivity_mass_in_electron_masses": {"300 K": [0.31, 0.31, 0.32, null], "600 K": [0.31, 0.32, 0.32, null], "900 K": [0.32, 0.32, 0.33, null]}, "seebeck_mass_in_electron_masses": {"300 K": [0.49, 0.49, 0.49, null], "600 K": [0.5, 0.5, 0.5, null], "900 K": [0.5, 0.5, 0.51, null]}, "highest_power_factor_over_relaxation_time_1e10_W_per_m_K2_s": {"300 K": 4.7, "600 K": 13, "900 K": 26}, "doping_at_that_power_factor_per_cm3": {"300 K": 3e+19, "600 K": 9e+19, "900 K": 7e+20}, "seebeck_coefficient_at_that_power_factor_microvolt_per_K": {"300 K": -134, "600 K": -130, "900 K": -71}, "with_a_coefficient_of_at_least_100_microvolt_per_K": {"highest_power_factor_over_relaxation_time_1e10_W_per_m_K2_s": {"900 K": 24}, "doping_at_that_power_factor_per_cm3": {"900 K": 2e+20}, "seebeck_coefficient_at_that_power_factor_microvolt_per_K": {"900 K": -128}}, "gap_of_these_bands_eV": 0.5}, "structure": {"cell": {"a": 6.494, "b": 3.824, "c": 7.089}, "sites": [["Mg", "4c", 0.0311, 0.25, 0.1802], ["Cu", "4c", 0.1253, 0.25, 0.5615], ["P", "4c", 0.2537, 0.25, 0.8785]], "relaxed_in": "r²SCAN", "starting_structure": "a calculated one from the Materials Project"}, "ground_state": {"method": "r²SCAN", "program": "dft", "energy_above_hull_meV_per_atom": 0, "magnetic_order": "none"}, "notes_on_the_results": {"notes": ["The bands are r²SCAN's, corrected by a fit to HSE06's own levels at 42 k-points. Near the edges the fit misses a point that is left out of it by about 4 meV, on average.", "The bands have a gap of 0.50 eV, against a gap of 0.21 eV in r²SCAN with spin–orbit coupling.", "Within 0.3 eV of their bottom, the conduction bands have minima at a point near k = (0, 0.36, 0) (2 valleys). Here k is in the reciprocal axes of the conventional cell. Valleys with a barrier of under 15 meV between them count as one.", "The undoped crystal's own electrons and holes change the coefficient by 10 μV/K or more up to 10¹⁸ per cm³ at 600 K and up to 10¹⁹ at 900 K, and the second set's often at heavier doping and lower temperature too. Those values hang on the gap, and on giving electrons and holes the same relaxation time.", "A null Seebeck coefficient at one doping is where the Fermi level would lie over 0.5 eV beyond the gap, which wasn't calculated.", "The highest power factor is sought among the dopings of 10¹⁷ to 10²¹ per cm³ that give the coefficient the carriers' own sign, and leave the Fermi level within 0.5 eV of the gap. At 900 K it is still rising at one of those limits. At 900 K its coefficient is under 100 μV/K in size, so the carriers' own conduction of heat would leave a poor thermoelectric.", "The remaining notes are on the crystal's structure and ground state.", "In r²SCAN, a gap as narrow as this crystal's is often half the real one, or less."]}, "run_times": {"this_property": ["r²SCAN+SOC single point with band energies, 9 runs (12 atoms, 108 k-points): from 13 s (bands at 12 k-points) to 28 s (bands at 92 k-points) on 16 vCPUs (AMD EPYC), summing to 3.0 min.", "Gaussian-process model of a hybrid's correction to the bands, 3 runs: 1 to 2 s each on 4 vCPUs (Intel Xeon), summing to 4 s.", "HSE06+SOC single point with band energies, 3 runs (12 atoms, 45 k-points, light settings): from 1.9 min (bands at 12 k-points) to 2.3 min (bands at 9 k-points) on 16 vCPUs (AMD EPYC), summing to 6.5 min.", "BoltzTraP2, band interpolation and Boltzmann transport (12 atoms, 9 bands, 405 irreducible k-points): 15 s on 4 vCPUs (Intel Xeon).", "BoltzTraP2, band interpolation and search for valleys (12 atoms, 9 bands, 405 irreducible k-points): 12 s on 4 vCPUs (Intel Xeon).", "Together these used 2.6 vCPU-hours."]}}